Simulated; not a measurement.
{"formula": "Hf2MoAl", "space_group": "P4/mmm", "property": "electric field gradients and quadrupole couplings", "method": {"name": "r²SCAN", "program": "dft", "known_error": "In our tests on 74 crystals, 83 quadrupole couplings of various elements lay typically 10% from the measured ones, and within 25% four times in five, though small ones can be far off."}, "notes": ["The gradients are for atoms at rest. Vzz is the tensor's principal value of largest size. A coupling is the size of eQVzz/h, for the isotope's tabulated quadrupole moment Q (Stone, IAEA, INDC(NDS)-0833, 2021).", "Spin–orbit coupling is left out, which can move the gradients at and beside Hf. In our tests it moved some heavy elements' by next to nothing, and Bi's in Bi₂Se₃ by over half."], "caution": "Some of these results are doubtful; see the notes after them.", "structure": {"cell": {"a": 3.409, "c": 6.399}, "sites": [["Hf", "2g", 0, 0, 0.2374], ["Mo", "1c", 0.5, 0.5, 0], ["Al", "1d", 0.5, 0.5, 0.5]], "relaxed_in": "r²SCAN", "starting_structure": "a calculated one from the Open Quantum Materials Database"}, "values": {"sites": {"Hf": {"Vzz_1e21_V_per_m2": 3.27, "asymmetry": 0.0, "isotope": "177Hf", "quadrupole_coupling_size_MHz": 267, "highest_NQR_line_MHz": 57.2}, "Mo": {"Vzz_1e21_V_per_m2": 7.74, "asymmetry": 0.0, "isotope": "95Mo", "quadrupole_coupling_size_MHz": 4.12, "highest_NQR_line_MHz": 1.24}, "Al": {"Vzz_1e21_V_per_m2": -1.03, "asymmetry": 0.0, "Vzz_axis": "along c (towards a neighbouring Mo)", "isotope": "27Al", "quadrupole_coupling_size_MHz": 3.64, "highest_NQR_line_MHz": 1.09}}}, "ground_state": {"method": "r²SCAN", "program": "dft", "energy_above_hull_meV_per_atom": 0, "magnetic_order": "none"}, "notes_on_the_results": {"notes": ["By Löwdin's projections, Al's p orbital along the axis of Vzz holds 0.89 electrons, and the two across it 0.81 each on average. These counts move charge from anions to cations, so they compare only between sites with like neighbours, and to about 0.03 electron. In our tests an imbalance of under 0.2 electron followed the gradient poorly.", "At Hf and Mo, a coarser mesh of k-points may change the gradient by up to a quarter, or by 0.04 × 10²¹ V/m² where it is small.", "The remaining notes are on the crystal's structure and ground state.", "Learned potentials relaxed some other structures of this formula and put them higher, and DFT didn't calculate them, so one may still be lower."]}, "run_times": {"this_property": ["r²SCAN single point with electric field gradients (4 atoms, 13,750 k-points): 15 s on 16 vCPUs (AMD EPYC).", "r²SCAN single point with electric field gradients (4 atoms, 5,202 k-points): 26 s on 4 vCPUs (AMD EPYC).", "r²SCAN single point (4 atoms, 2,744 k-points): 23 s on 4 vCPUs (AMD EPYC).", "Together these used 7.3 vCPU-minutes."]}}